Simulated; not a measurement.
{"formula": "PbSiO3", "space_group": "P2/c", "property": "Bader charges", "method": {"name": "r²SCAN, with Bader's analysis of the density", "program": "our DFT code", "known_error": "In our tests on over 100 crystals, our DFT code's and VASP's mean charges of an element differed by 0.01 e in the median, and by about 0.3 e at most, in perchlorates, where our DFT code's match a calculation with all the electrons."}, "notes": ["Sites are numbered by element in the order of the structure's list, and are given only where an element's atoms differ by 0.05 e or more.", "A Bader charge is not an oxidation state: in a salt it's usually smaller, and in an alloy it also counts how the atoms share the space.", "Our own script averages the atoms' charges, and gives any maximum of the density on a bond between two like atoms of a non-metal or metalloid to those atoms.", "The values leave out spin–orbit coupling.", "The remaining notes are on the crystal's structure and ground state.", "The gap in r²SCAN is typically 20 to 30% too narrow, by our tests.", "With spin–orbit coupling a gap in r²SCAN is usually too narrow, so it needn't be nearer the real one than the gap without."], "caution": "The crystal's structure or ground state is in some doubt; see the notes after the results.", "values": {"mean_charges_e": {"Pb": 1.43, "Si": 3.32, "O": -1.59}, "charges_of_unlike_sites_e": {"O1": -1.71, "O2": -1.69, "O3": -1.52, "O4": -1.52, "O5": -1.7, "O6": -1.55, "O7": -1.53, "O8": -1.53, "O9": -1.69, "O10": -1.53}, "mean_basin_volumes_Å3": {"Pb": 24.0, "Si": 2.8, "O": 15.9}}, "structure": {"cell": {"a": 11.251, "b": 7.059, "c": 13.023, "beta": 119.75}, "sites": [["Pb", "4g", 0.1284, 0.4395, 0.1747], ["Pb", "4g", 0.1998, 0.1942, 0.9002], ["Pb", "4g", 0.4365, 0.117, 0.3464], ["Si", "4g", 0.1382, 0.0943, 0.6079], ["Si", "4g", 0.2497, 0.3194, 0.4623], ["Si", "4g", 0.4634, 0.3729, 0.8456], ["O", "2a", 0, 0, 0], ["O", "2f", 0.5, 0.7268, 0.25], ["O", "4g", 0.1006, 0.2153, 0.695], ["O", "4g", 0.1412, 0.4552, 0.3567], ["O", "4g", 0.1839, 0.2611, 0.5456], ["O", "4g", 0.2465, 0.0734, 0.1688], ["O", "4g", 0.2832, 0.1313, 0.4114], ["O", "4g", 0.3629, 0.4482, 0.2887], ["O", "4g", 0.388, 0.4444, 0.5445], ["O", "4g", 0.4002, 0.209, 0.8912]], "relaxed_in": "r²SCAN", "starting_structure": "a measured one from the Crystallography Open Database"}, "ground_state": {"method": "r²SCAN", "program": "our DFT code", "energy_above_hull_meV_per_atom": 0, "magnetic_order": "none"}, "notes_on_the_results": {"notes": ["The remaining notes are on the crystal's structure and ground state.", "The ground state's band edges weren't searched for again with spin–orbit coupling, so its gap with that may be too wide."]}, "run_times": {"this_property": ["Our DFT code, r²SCAN single point with Bader charges (60 atoms, 48 k-points): 50 s on 16 vCPUs (AMD EPYC)."]}}